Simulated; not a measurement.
{"formula": "RuPtGa2", "space_group": "P4/mmm", "property": "Mössbauer parameters", "of": {"nucleus": "99Ru"}, "method": {"name": "r²SCAN", "program": "dft", "known_error": "In our tests its isomer shifts missed 11 measured ones by 0.06 mm/s on average, of a range of 1.9."}, "notes": ["The parameters are for atoms at rest. Velocities are for the γ ray of 89.4 keV. The coupling is eQVzz, for the excited level's tabulated quadrupole moment Q of +231 mb (Stone, IAEA, INDC(NDS)-0833, 2021).", "The isomer shift is against Ru metal, from the density at the nucleus by a straight line that is fitted to the measured shifts of 11 sites. Four of those are complex ions, which we calculated in salts of our own choice. We haven't compared this nucleus's calculated couplings with measured ones.", "Spin–orbit coupling is left out, which can move the gradients at and beside Pt. In our tests it moved some heavy elements' by next to nothing, and Bi's in Bi₂Se₃ by over half."], "caution": "The crystal's structure or ground state is in some doubt; see the notes after the results.", "structure": {"cell": {"a": 4.199, "c": 3.176}, "sites": [["Ru", "1a", 0, 0, 0], ["Pt", "1c", 0.5, 0.5, 0], ["Ga", "2e", 0, 0.5, 0.5]], "relaxed_in": "r²SCAN", "starting_structure": "a calculated one from the Alexandria database"}, "values": {"sites": {"Ru": {"isomer_shift_mm_per_s": -0.73, "quadrupole_coupling_mm_per_s": 0.25, "Vzz_1e21_V_per_m2": 3.28, "asymmetry": 0, "Vzz_axis": "along c"}}}, "ground_state": {"method": "r²SCAN", "program": "dft", "energy_above_hull_meV_per_atom": 29, "magnetic_order": "none"}, "notes_on_the_results": {"notes": ["By Löwdin's projections, Ru's d orbitals hold 7.58 electrons, and dxy + dx²−y² − (dxz + dyz)/2 − dz² is +0.10, with z along the axis of Vzz. These counts move charge from anions to cations, so they compare only between sites with like neighbours, and to about 0.03 electron. A positive imbalance makes Vzz more positive, but uneven p orbitals, which aren't counted, often outweigh it.", "The remaining notes are on the crystal's structure and ground state.", "Learned potentials relaxed some other structures of this formula and put them higher, and DFT didn't calculate them, so one may still be lower."]}, "run_times": {"this_property": ["r²SCAN single point with electric field gradients (4 atoms, 17,328 k-points): 14 s on 16 vCPUs (AMD EPYC).", "r²SCAN single point with electric field gradients (4 atoms, 6,800 k-points): 27 s on 4 vCPUs (AMD EPYC).", "r²SCAN single point (4 atoms, 3,630 k-points): 19 s on 4 vCPUs (AMD EPYC).", "Together these used 6.8 vCPU-minutes."]}}